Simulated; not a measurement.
{"formula": "LiBeP", "space_group": "P4/nmm", "property": "relaxed structure and formation energy", "method": {"name": "r²SCAN", "program": "dft", "known_error": "On compounds other than oxides and halides in our tests, it missed measured formation enthalpies by 0.06 eV per atom and volumes by 1.6% on average. Its competing phases and elements may have used any of our builds. Put on one zero, their energies agreed within 0.13 meV per atom in nine of ten, but about one magnetic run in fifty ended in another state."}, "notes": ["A learned potential took the relaxation's first steps, and DFT finished it. No distortion of lower symmetry was looked for, except any that an order of spins or orbitals brings, so the crystal may be unstable against one.", "The hull is built from a list of measured and predicted phases of these elements, in the same method. Most of those were relaxed by a learned potential and then loosely by DFT, which in a few left the potential's cell as it was.", "The formation energy is relative to bcc Li, hcp Be and black P (measured enthalpies usually start from red P or else from white P, which lies higher).", "The gap in r²SCAN is typically 20 to 30% too narrow, by our tests."], "values": {"formation_energy_eV_per_atom": -0.666, "energy_above_hull_meV_per_atom": 0, "cohesive_energy_eV_per_atom": 3.59, "band_gap_eV": 1.52, "gap_is_direct": false, "least_direct_gap_eV": 1.97, "density_g_per_cm3": 1.99, "volume_Å3_per_atom": 13.03, "magnetic_order": "none", "dimensions_of_bonding": 3, "is_polar": false, "nearest_neighbours_Å": {"Be–P": 2.23, "Li–P": 2.58}, "neighbours": {"Li": "5 P (1 at 2.58 and 4 at 2.68 Å) [LiP₅ square pyramid]", "Be": "4 P at 2.23 Å [BeP₄ tetrahedron]", "P": "4 Be at 2.23 Å and 5 Li (1 at 2.58 and 4 at 2.68 Å)"}, "shortest_distances_of_other_pairs_Å": {"Be–Be": 2.55, "Li–Be": 2.79, "Li–Li": 3.1}, "lowest_mixture_of_other_formulas": [{"formula": "Be3P2", "space_group": "P4_2/nmc", "share_of_atoms": 0.556, "formation_energy_eV_per_atom": -0.331, "structure_is_by_analogy": true}, {"formula": "Li3P", "space_group": "P6_3/mmc", "share_of_atoms": 0.444, "formation_energy_eV_per_atom": -0.799, "structure_is_from": "the Materials Project"}], "energy_above_that_mixture_meV_per_atom": -127}, "measured": ["Measured at an unlisted temperature: a = 3.617 Å and c = 6.032 Å (Zeitschrift für Kristallographie 171, 23, 1985; COD 9008325). The relaxed volume is 1.0% smaller. In the measured cell, the relaxed fractional coordinates put every atom within 0.08 Å of its measured place.", "Measured: density 1.98 g/cm³ (anti-PbFCl type).", "Measured: volume 13.15 Å³/atom (diffraction)."], "structure": {"origin_choice": 2, "cell": {"a": 3.608, "c": 6.003}, "sites": [["Li", "2c", 0.25, 0.25, 0.3535], ["Be", "2a", 0.75, 0.25, 0], ["P", "2c", 0.25, 0.25, 0.783]], "relaxed_in": "r²SCAN", "before_relaxation": {"source": "a measured one from the Crystallography Open Database", "space_group": "P4/nmm", "origin_choice": 2, "cell": {"a": 3.617, "c": 6.032}, "sites": [["Li", "2c", 0.25, 0.25, 0.341], ["Be", "2a", 0.75, 0.25, 0], ["P", "2c", 0.25, 0.25, 0.781]]}}, "notes_on_the_results": {"notes": ["Through its 5 P, Li shares edges with 8 Li and 4 Be, and corners with 4 Li (Li–P–Li 144°) and 12 Be. Through its 4 P, Be shares edges with 4 Li and 4 Be, and corners with 12 Li and 4 Be (Be–P–Be 108°).", "Learned potentials relaxed some other structures of this formula and put them higher, and DFT didn't calculate them. The nearest is in space group F-43m, and is estimated to lie about 75 meV per atom higher.", "The relaxed crystal is itself among the listed phases, one from the Materials Project, and the Materials Project or the COD lists a sample in its space group.", "No moments survive from a start with parallel spins.", "The band gap is indirect, from a point near k = (0.12, 0, 0) to Z. The least direct gap lies at a point near k = (0, 0, 0.27). Here k is in the reciprocal axes of the conventional cell."]}, "run_times": {"relaxation_and_ground_state": ["r²SCAN single point, 2 runs (6 atoms): 3 s (486 k-points) and 5 s (128 k-points, spin-polarised) on 4 vCPUs (Intel Xeon).", "r²SCAN relaxation (6 atoms, 128 k-points, 6 steps): 6 s on 4 vCPUs (AMD EPYC).", "r²SCAN single point with band energies, 3 runs (6 atoms, 128 k-points): from 3 s (bands at 33 k-points) to 7 s (bands at 90 k-points) on 4 vCPUs (Intel Xeon), summing to 15 s.", "Together these used 1.9 vCPU-minutes."]}}